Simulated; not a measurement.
{"material": "Ag(001) on Nb₂O₅(100) (B-type pentoxide structure)", "family": "metal films on oxides and halides", "design": {"metal": "Ag(001)", "substrate": "Nb2O5(100)"}, "interface": "Ag(001) on Nb₂O₅(100) (B-type pentoxide structure)", "metal_structure": "fcc", "model": "A clean film on a clean face, at 0 K. It is strained to a common cell with at least six of its atoms to a layer, and never to a smaller one or a multiple of that, even where the two lattices match, so it usually meets the face at many different sites. The work of adhesion is the work to part them, or twice the metal's surface energy if that is less. The contact angle follows from it by the Young–Dupré equation.", "method": "r²SCAN+rVV10 with PAW at 450 eV, in the DFT code. The learned potential PET-MAD searched for the face's reconstruction and the film's placing, and DFT relaxed the lowest that it found, with the ceramic's lower half held and the film's outer layers rigid. There is no dipole correction. Each material's crystal and surface energy, and an insulator's band edges, were calculated once beforehand, and aren't among this design's timed runs.", "check_against_measurements": {"summary": "The work of adhesion was compared with published wetting, mostly read at second hand (Harding 1970, Ogino 1973, Li 1992, Gladkikh 2015, and others). Nearly all is of liquid drops, whose works were divided by 0.78, the median ratio of the liquids' measured tensions to the calculated surface energies. On 46 pairs, changes were 0.73 J/m² off, against 0.84 for predicting none, but changes of substrate alone were no better than predicting none, and Fe, Co and Ni on silica came out about 1 J/m² too low. So the least change is supported only for a change of metal. A single contact angle, fitted to all pairs, does better, at 0.60. Pairs that reacted in the laboratory were left out, though some are allowed here, such as Ti on MgO. The angle was not scored, and the height and the barrier are unchecked. Three pairs that were found later, on Y₂O₃ and BaTiO₃, were missed by 0.4 to 0.6 J/m², and leave those figures nearly as they are. Only 16 of the listed crystals were compared, so the rest are unchecked, as are films of Sb, Bi and compounds.", "properties": {"work of adhesion": {"bar": "missed, with an error in a change of 0.73 J/m² where at most 0.45 was allowed, and 73% of signs right where 80% were needed", "least_change_taken_as_resolved": "0.8 J/m²"}}, "failed": {"a work of adhesion's change between two substrates": "an error in a change of 0.68 J/m², against a bar of 0.45 and 0.60 for predicting no change"}}, "warnings": ["A barrier below about 1 eV may be no barrier at all, since r²SCAN's Fermi level stops near its own conduction edge, which lies up to 0.8 eV below HSE06's.", "There is no Hubbard U, and no spin unless the metal is a magnet, so electrons that pass to the oxide's cations are poorly described."], "work_of_adhesion_J_per_m2": 0.78, "work_to_part_J_per_m2": 0.78, "work_to_part_before_sides_relax_J_per_m2": 0.89, "work_to_part_by_PET_MAD_J_per_m2": 0.61, "given_back_as_sides_relax_J_per_m2": {"film": 0.0, "ceramic": 0.11}, "contact_angle_degrees": 114, "metal_surface_energy_J_per_m2": 1.29, "ceramic_surface_energy_mean_of_both_faces_J_per_m2": 1.17, "first_layer_above_highest_ceramic_atom_angstrom": 2.16, "first_layer_to_nearest_ceramic_atom": {"Ag–O": {"least_angstrom": 2.31, "mean_angstrom": 2.59, "film_atoms": 10, "film_atoms_near_the_least": 7, "near_means_within_angstrom": 0.35}, "Ag–Nb": {"least_angstrom": 3.34, "mean_angstrom": 3.46, "film_atoms": 10, "film_atoms_near_the_least": 10, "near_means_within_angstrom": 0.35}}, "in_the_top_angstrom_of_a_cell_of_the_bare_face": "4 O and 2 Nb", "area_angstrom2": 81.0, "film_principal_strains": [0.0136, -0.0373], "angle_as_laid_between_film_shortest_in_plane_bond_and_face_shortest_repeat_degrees": 0.0, "k_mesh": [5, 2, 1], "electron_barrier_with_HSE06_edges_eV": 0.33, "ceramic_HSE06_gap_on_its_mesh_eV": 4.18, "barrier_range_over_the_middle_atoms_eV": 0.15, "barrier_definition": "The bulk's HSE06 conduction edge, lined up on the electrostatic potential at the slab's middle atoms, less the slab's r²SCAN+rVV10 Fermi level. The range is the span of those atoms' line-ups. That span is between single sites of a thin, relaxed slab, and isn't the mean's error. In 173 test designs the innermost atoms alone moved the mean by at most about 0.25 eV.", "bulk_HSE06_and_r2SCAN_edges_seconds_on_16_CPUs": 34, "crystals": ["Nb₂O₅ is indexed in C2/c, with a = 12.775 Å, b = 4.868 Å, c = 5.549 Å, β = 105.1°, as DFT relaxed it. It started from the Crystallography Open Database's entry 1528678, which PET-MAD relaxed first."], "structure_relaxed_by_PET_MAD": {"cell_angstrom": [[0.0, 5.549, 0.0], [-14.604, 0.0, 0.0], [0.0, 0.0, 30.928]], "elements": ["O", "O", "O", "O", "O", "O", "Nb", "Nb", "Nb", "Nb", "Nb", "Nb", "O", "O", "O", "O", "O", "O", "O", "O", "O", "O", "O", "O", "O", "O", "O", "O", "O", "O", "Nb", "Nb", "Nb", "Nb", "Nb", "Nb", "O", "O", "O", "O", "O", "O", "O", "O", "O", "O", "O", "O", "Nb", "Nb", "Nb", "Nb", "Nb", "Nb", "O", "O", "O", "O", "O", "O", "O", "O", "O", "O", "O", "O", "O", "O", "O", "O", "O", "O", "Nb", "Nb", "Nb", "Nb", "Nb", "Nb", "O", "O", "O", "O", "O", "O", "Ag", "Ag", "Ag", "Ag", "Ag", "Ag", "Ag", "Ag", "Ag", "Ag", "Ag", "Ag", "Ag", "Ag", "Ag", "Ag", "Ag", "Ag", "Ag", "Ag", "Ag", "Ag", "Ag", "Ag", "Ag", "Ag", "Ag", "Ag", "Ag", "Ag", "Ag", "Ag", "Ag", "Ag", "Ag", "Ag", "Ag", "Ag", "Ag", "Ag"], "positions_angstrom": [[-5.029, 3.456, 5.5], [-0.161, 3.456, 5.5], [-9.897, 3.456, 5.5], [-9.573, 0.683, 5.501], [-4.705, 0.683, 5.501], [-14.441, 0.683, 5.501], [-8.656, 4.612, 6.29], [-3.788, 4.612, 6.29], [-13.524, 4.612, 6.29], [-5.95, 1.837, 6.291], [-1.082, 1.837, 6.291], [-10.818, 1.837, 6.291], [-7.414, 3.198, 6.31], [-2.546, 3.198, 6.31], [-12.282, 3.198, 6.31], [-7.188, 0.423, 6.31], [-2.32, 0.423, 6.31], [-12.056, 0.423, 6.31], [-5.371, 1.952, 8.089], [-0.503, 1.952, 8.089], [-10.239, 1.952, 8.089], [-9.233, 4.726, 8.088], [-4.365, 4.726, 8.088], [-14.102, 4.726, 8.088], [-7.579, 1.088, 9.42], [-2.711, 1.088, 9.42], [-12.448, 1.088, 9.42], [-7.025, 3.862, 9.42], [-2.157, 3.862, 9.42], [-11.893, 3.862, 9.42], [-6.05, 2.398, 9.815], [-1.182, 2.398, 9.815], [-10.918, 2.398, 9.815], [-8.554, 5.172, 9.814], [-3.686, 5.172, 9.814], [-13.422, 5.172, 9.814], [-5.218, 0.518, 10.628], [-0.35, 0.518, 10.628], [-10.087, 0.518, 10.628], [-9.386, 3.292, 10.628], [-4.518, 3.292, 10.628], [-14.254, 3.292, 10.628], [-6.958, 2.229, 11.752], [-2.089, 2.231, 11.747], [-11.83, 2.227, 11.749], [-7.645, 5.003, 11.752], [-2.78, 5.006, 11.747], [-12.518, 5.007, 11.75], [-6.095, 0.333, 12.492], [-1.237, 0.338, 12.499], [-10.97, 0.334, 12.499], [-8.508, 3.108, 12.497], [-3.633, 3.113, 12.503], [-13.379, 3.108, 12.49], [-5.14, 4.428, 12.956], [-0.281, 4.432, 12.949], [-10.016, 4.428, 12.946], [-9.462, 1.654, 12.948], [-4.589, 1.66, 12.947], [-14.333, 1.657, 12.957], [-7.853, 3.545, 14.322], [-2.919, 3.559, 14.308], [-12.672, 3.564, 14.288], [-6.782, 0.775, 14.296], [-1.966, 0.784, 14.294], [-11.636, 0.78, 14.319], [-9.643, 5.117, 16.094], [-4.693, 5.171, 16.077], [-14.48, 5.222, 15.96], [-4.959, 2.395, 15.982], [-0.194, 2.452, 15.997], [-9.859, 2.343, 16.147], [-8.403, 3.64, 16.072], [-3.495, 3.649, 16.053], [-13.308, 3.664, 16.007], [-6.16, 0.881, 16.022], [-1.351, 0.888, 16.025], [-11.094, 0.865, 16.073], [-7.388, 2.106, 16.91], [-2.576, 2.137, 16.982], [-12.375, 2.122, 16.872], [-7.14, 4.88, 16.876], [-2.253, 4.911, 16.952], [-12.092, 4.901, 16.938], [-12.807, 4.967, 19.197], [-9.868, 4.977, 19.228], [-6.946, 4.966, 19.2], [-4.059, 4.978, 19.202], [-15.697, 4.97, 19.157], [-12.785, 7.735, 19.184], [-9.845, 7.752, 19.228], [-6.914, 7.744, 19.204], [-4.022, 7.742, 19.171], [-15.671, 7.755, 19.182], [-14.249, 6.351, 21.242], [-11.336, 6.359, 21.276], [-8.388, 6.359, 21.272], [-5.481, 6.358, 21.264], [-2.552, 6.361, 21.256], [-14.241, 3.581, 21.248], [-11.335, 3.581, 21.27], [-8.385, 3.586, 21.279], [-5.474, 3.577, 21.255], [-2.556, 3.588, 21.257], [-12.78, 4.971, 23.391], [-9.859, 4.971, 23.391], [-6.938, 4.971, 23.391], [-4.017, 4.971, 23.391], [-15.701, 4.971, 23.391], [-12.78, 7.745, 23.391], [-9.859, 7.745, 23.391], [-6.938, 7.745, 23.391], [-4.017, 7.745, 23.391], [-15.701, 7.745, 23.391], [-14.24, 6.358, 25.428], [-11.32, 6.358, 25.428], [-8.399, 6.358, 25.428], [-5.478, 6.358, 25.428], [-2.557, 6.358, 25.428], [-14.24, 3.584, 25.428], [-11.32, 3.584, 25.428], [-8.399, 3.584, 25.428], [-5.478, 3.584, 25.428], [-2.557, 3.584, 25.428]]}, "structure_relaxed_by_DFT": {"cell_angstrom": [[0.0, 5.549, 0.0], [-14.604, 0.0, 0.0], [0.0, 0.0, 30.928]], "elements": ["O", "O", "O", "O", "O", "O", "Nb", "Nb", "Nb", "Nb", "Nb", "Nb", "O", "O", "O", "O", "O", "O", "O", "O", "O", "O", "O", "O", "O", "O", "O", "O", "O", "O", "Nb", "Nb", "Nb", "Nb", "Nb", "Nb", "O", "O", "O", "O", "O", "O", "O", "O", "O", "O", "O", "O", "Nb", "Nb", "Nb", "Nb", "Nb", "Nb", "O", "O", "O", "O", "O", "O", "O", "O", "O", "O", "O", "O", "O", "O", "O", "O", "O", "O", "Nb", "Nb", "Nb", "Nb", "Nb", "Nb", "O", "O", "O", "O", "O", "O", "Ag", "Ag", "Ag", "Ag", "Ag", "Ag", "Ag", "Ag", "Ag", "Ag", "Ag", "Ag", "Ag", "Ag", "Ag", "Ag", "Ag", "Ag", "Ag", "Ag", "Ag", "Ag", "Ag", "Ag", "Ag", "Ag", "Ag", "Ag", "Ag", "Ag", "Ag", "Ag", "Ag", "Ag", "Ag", "Ag", "Ag", "Ag", "Ag", "Ag"], "positions_angstrom": [[-5.029, 3.456, 5.5], [-0.161, 3.456, 5.5], [-9.897, 3.456, 5.5], [-9.573, 0.683, 5.501], [-4.705, 0.683, 5.501], [-14.441, 0.683, 5.501], [-8.656, 4.612, 6.29], [-3.788, 4.612, 6.29], [-13.524, 4.612, 6.29], [-5.95, 1.837, 6.291], [-1.082, 1.837, 6.291], [-10.818, 1.837, 6.291], [-7.414, 3.198, 6.31], [-2.546, 3.198, 6.31], [-12.282, 3.198, 6.31], [-7.188, 0.423, 6.31], [-2.32, 0.423, 6.31], [-12.056, 0.423, 6.31], [-5.371, 1.952, 8.089], [-0.503, 1.952, 8.089], [-10.239, 1.952, 8.089], [-9.233, 4.726, 8.088], [-4.365, 4.726, 8.088], [-14.102, 4.726, 8.088], [-7.579, 1.088, 9.42], [-2.711, 1.088, 9.42], [-12.448, 1.088, 9.42], [-7.025, 3.862, 9.42], [-2.157, 3.862, 9.42], [-11.893, 3.862, 9.42], [-6.05, 2.398, 9.815], [-1.182, 2.398, 9.815], [-10.918, 2.398, 9.815], [-8.554, 5.172, 9.814], [-3.686, 5.172, 9.814], [-13.422, 5.172, 9.814], [-5.218, 0.518, 10.628], [-0.35, 0.518, 10.628], [-10.087, 0.518, 10.628], [-9.386, 3.292, 10.628], [-4.518, 3.292, 10.628], [-14.254, 3.292, 10.628], [-6.955, 2.241, 11.724], [-2.088, 2.245, 11.721], [-11.827, 2.24, 11.722], [-7.646, 5.012, 11.724], [-2.779, 5.018, 11.72], [-12.517, 5.019, 11.724], [-6.105, 0.369, 12.509], [-1.247, 0.375, 12.522], [-10.978, 0.371, 12.522], [-8.495, 3.144, 12.518], [-3.62, 3.149, 12.528], [-13.366, 3.145, 12.508], [-5.128, 4.453, 12.94], [-0.269, 4.458, 12.938], [-10.006, 4.45, 12.933], [-9.467, 1.674, 12.93], [-4.598, 1.682, 12.936], [-14.343, 1.682, 12.943], [-7.836, 3.538, 14.304], [-2.907, 3.561, 14.296], [-12.653, 3.566, 14.27], [-6.794, 0.77, 14.283], [-1.973, 0.789, 14.286], [-11.636, 0.791, 14.307], [-9.631, 5.131, 16.068], [-4.683, 5.175, 16.082], [-14.457, 5.248, 15.933], [-4.953, 2.396, 15.948], [-0.199, 2.477, 15.982], [-9.856, 2.356, 16.178], [-8.408, 3.662, 16.069], [-3.496, 3.665, 16.06], [-13.314, 3.688, 16.0], [-6.149, 0.899, 16.02], [-1.338, 0.908, 16.031], [-11.086, 0.886, 16.081], [-7.39, 2.104, 16.867], [-2.586, 2.134, 16.958], [-12.386, 2.126, 16.825], [-7.125, 4.874, 16.835], [-2.222, 4.907, 16.909], [-12.066, 4.904, 16.897], [-12.83, 4.963, 19.124], [-9.881, 4.973, 19.129], [-6.966, 4.964, 19.136], [-4.077, 4.959, 19.119], [-15.702, 4.96, 19.082], [-12.78, 7.732, 19.118], [-9.84, 7.747, 19.121], [-6.902, 7.741, 19.135], [-4.022, 7.728, 19.086], [-15.657, 7.742, 19.103], [-14.257, 6.347, 21.15], [-11.329, 6.355, 21.164], [-8.398, 6.355, 21.175], [-5.482, 6.35, 21.161], [-2.559, 6.35, 21.16], [-14.248, 3.577, 21.152], [-11.334, 3.576, 21.172], [-8.401, 3.582, 21.168], [-5.475, 3.569, 21.162], [-2.562, 3.576, 21.157], [-12.785, 4.964, 23.25], [-9.864, 4.964, 23.25], [-6.943, 4.964, 23.25], [-4.022, 4.964, 23.25], [-15.706, 4.964, 23.25], [-12.785, 7.738, 23.25], [-9.864, 7.738, 23.25], [-6.943, 7.738, 23.25], [-4.022, 7.738, 23.25], [-15.706, 7.738, 23.25], [-14.245, 6.351, 25.288], [-11.324, 6.351, 25.288], [-8.404, 6.351, 25.288], [-5.483, 6.351, 25.288], [-2.562, 6.351, 25.288], [-14.245, 3.576, 25.288], [-11.324, 3.576, 25.288], [-8.404, 3.576, 25.288], [-5.483, 3.576, 25.288], [-2.562, 3.576, 25.288]]}, "run_times": ["search of a film's placings with PET-MAD (124 atoms): 73 s on 16 vCPUs (AMD EPYC).", "r²SCAN+rVV10 relaxation of a slab, 5 runs (40 to 124 atoms): 48 to 448 s each on 16 vCPUs (AMD EPYC).", "r²SCAN+rVV10 levels of a slab (124 atoms): 87 s on 16 vCPUs (AMD EPYC)."]}